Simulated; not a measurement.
{"formula": "Ba3ZnPtO6", "space_group": "R-3c", "property": "point defect", "of": {"defect": "Tb on Pt's site"}, "method": {"name": "r²SCAN supercell at one k-point, searched from several starting structures in PBEsol, corrected for its size, and set against HSE06's band edges, with the 4f electrons of Tb held in the core, as many as Tb³⁺ has", "program": "VASP 6.6.1, with our DFT code for the band edges and the permittivity, and pydefect 0.10.1 for the correction", "known_error": "This sort of defect wasn't checked systematically, but donors' levels deeper than 0.1 eV were 0.4 eV from measured ones on average, and anion vacancies' 0.6 eV; any level at which the 4f shell of Tb gains or loses an electron is missing, and so is any charge that needs one; formation energies were 0.5 eV off for Schottky and Frenkel pairs, nearly all in halides, and a like calculation of neutral oxygen vacancies was 0.8 eV off."}, "notes": ["Charges from +1 to −1 were calculated, in a supercell of 66 atoms whose images lie 10.1 Å apart. There, at one mean-value k-point, away from Γ, VASP relaxed ten defect structures with PBEsol, and then, with r²SCAN, the best at each charge that the defect held. A relaxation stops, often at its first step in the second functional, once it is predicted to gain under 4 meV more in the first or 8 meV in the second, and that gain is counted. One that runs out of steps may have up to 50 meV left. The size correction (after Kumagai and Oba) uses a static permittivity of 15.1 to 15.2 by axis.", "The band edges are HSE06's, by our DFT code, 4.3 eV apart. Aligned by the mean electrostatic potential, HSE06's valence-band top lies 0.87 eV below r²SCAN's, and its conduction-band bottom 0.49 eV above r²SCAN's, whose gap is 2.94 eV with the supercell's settings. These values leave out spin–orbit coupling, which narrows the ground state's gap by 0.10 eV. Unless it is said below, a deep level stays put while those edges move, so its depth changes by that edge's shift.", "This Tb has no valence electron left to give once the defect's charge is −1, so at +1 the further holes are on the host's atoms. Only the nearest neighbours are listed, so longer bonds may be left out.", "The remaining notes are on the crystal's structure and ground state.", "In our tests on compounds of Rh, Ir, Pd, Pt or Au with oxygen or a halogen, the gap in r²SCAN was typically 30 to 50% narrower than HSE06's, which may itself be too wide.", "With spin–orbit coupling a gap in r²SCAN is usually too narrow, so it needn't be nearer the real one than the gap without."], "caution": "Some of these results are doubtful; see the notes after them.", "values": {"stable_charges": null, "transition_levels": null, "formation_energy_with_fermi_level_at_valence_band_top_eV": null, "formation_energy_with_fermi_level_in_mid_gap_eV": null}, "structure": {"cell": {"a": 10.118, "c": 11.49}, "sites": [["Ba", "18e", 0.3621, 0, 0.25], ["Zn", "6a", 0, 0, 0.25], ["Pt", "6b", 0, 0, 0], ["O", "36f", 0.0161, 0.1619, 0.3856]], "relaxed_in": "r²SCAN", "starting_structure": "a guess, made by putting other elements into another crystal's structure, and relaxing or resizing it with learned potentials"}, "ground_state": {"method": "r²SCAN", "program": "our DFT code", "energy_above_hull_meV_per_atom": 0, "magnetic_order": "none"}, "notes_on_the_results": {"notes": ["The defect's levels aren't settled, since at a charge of −1 a run didn't finish or didn't settle.", "The study goes on without counting those runs of the defect, so none of the numbers below is settled. As the Fermi level rises through the gap, the defect's charge goes from +1 to 0, then −1. (+1/0) isn't settled: it comes out 0.04 eV above the valence-band top and 4.27 eV below the conduction-band bottom, but would move towards the trapped hole's level by as much as that one is too deep. The crossing (+1/−1) doesn't depend on that, and lies 0.28 eV above the valence-band top. (0/−1) lies 0.53 eV above the valence-band top and 3.78 eV below the conduction-band bottom: its hole traps itself on a single Pt (one with 6 O neighbours). That comes from the closed shell's own orbital, counted from the band edge, which avoids the self-interaction that spreads such a carrier. This level moves with that edge, so HSE06's shift is no part of its depth. In our tests a carrier that spreads this far over its neighbours came out 0.2 to 0.3 eV too deep in a cell of the usual size.", "At a charge of −1, it has 6 O at 2.22 Å, where Pt had 6 O at 2.04 Å. At a charge of +1, it has 6 O at 2.10 to 2.35 Å, where Pt had 6 O at 2.04 Å, and one O atom has moved 1.0 Å off its site, and two O have formed a bond of 1.53 Å. At a charge of 0 the defect has the trapped hole. 47% of its orbital is on one Pt, with 37% in all on four O nearby. The Pt's 6 bonds to O, of 2.04 Å, shorten by between 0.01 and 0.07 Å.", "Formation energy, not settled: 1.06 eV with the Fermi level in mid-gap (2.65 eV at the valence-band top and −1.10 eV at the conduction-band bottom), under the conditions of growth that favour the defect most, with chemical potentials, counted from the elements at 0 K, of −8.08 eV for Tb and −1.35 eV for Pt, in equilibrium with O₂ gas at 1000 K and 1 bar, solid Ba₄PtO₆ from the Materials Project, solid BaTb₂O₄ from the Materials Project and solid Ba₂ZnO₃ from the Materials Project. Where the energy is below zero, the defect would form until it had moved the Fermi level. The competing phases have Tb only as trivalent, so a real phase with another valence could raise the defect's least cost.", "At a charge of 0 the defect can capture an electron from the conduction-band bottom, which frees 3.78 eV. Its luminescence isn't settled, since its levels aren't, so these numbers are only for information. The atoms then move, by 2.5 amu^½ Å in mass-weighted distance, and give 0.57 eV to phonons, so the emission peaks at 3.22 eV. Of that relaxation, 0.27 eV is the correction for the cell's size, mostly for the ions' polarisation beyond it. The motion and its forces are only those within the cell. By the forces that set off that motion, the phonons' mean energy is 64 meV, and so the Huang–Rhys factor is 8.8. That makes the band 0.45 eV wide at half its height in the cold, and 0.49 eV at 300 K. The two states' parabolas cross 4.6 eV up, which is the classical barrier to capture without light. Any error in HSE06's gap passes into these energies.", "At a charge of −1 at least one starting structure didn't settle, or rearranged the whole cell, and is left out. The 4f electrons of Tb are held in the core, so any band edge, level or trapping that they would bring is left out."]}, "run_times": {"this_property": ["Our DFT code, r²SCAN single point (22 atoms, 32 k-points): 15 s on 4 vCPUs (Intel Xeon).", "Our DFT code, HSE06 single point with band energies (22 atoms, 3×3×3 k-mesh, bands at 1 k-point): 57 s on 16 vCPUs (Intel Xeon).", "Our DFT code, r²SCAN single point with band energies (22 atoms, 54 k-points, bands at 4 k-points): 23 s on 4 vCPUs (Intel Xeon).", "Our DFT code, r²SCAN DFPT Γ-point phonons, permittivity and Born charges with their ground state (22 atoms, 32 k-points, further k-points of its own for the field's response): 36 s on 16 vCPUs (AMD EPYC).", "pydefect, finite-size charge corrections, 12 runs: 2 to 5 s each on 4 vCPUs (AMD EPYC), summing to 32 s.", "Its runs, timed or not, include those on the perfect crystal, and any on an element, but not those behind its hull of competing phases."]}}